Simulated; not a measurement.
{"formula": "Zn2TeSe", "space_group": "I-42d", "property": "spin–orbit splittings at the band edges", "method": {"name": "r²SCAN with spin–orbit coupling", "program": "dft", "known_error": "In our tests on 11 semiconductors with no atom heavier than tellurium, r²SCAN's split-off energies were typically 5% under the measured ones (in Carrier and Wei, arXiv:cond-mat/0403409), while its gaps are usually too narrow, and its spin splittings have had only one test against measurement (Sakano et al., arXiv:1205.3005)."}, "notes": ["The bands, and so the gap, were made self-consistent with spin–orbit coupling, with no atom moved.", "The remaining notes are on the crystal's structure and ground state.", "The gap in r²SCAN+rVV10 is typically 20 to 30% too narrow, by our tests.", "With spin–orbit coupling a gap in r²SCAN+rVV10 is usually too narrow, so it needn't be nearer the real one than the gap without."], "caution": "The crystal's structure or ground state is in some doubt; see the notes after the results.", "structure": {"cell": {"a": 5.86, "c": 11.714}, "sites": [["Zn", "8d", 0.2739, 0.25, 0.125], ["Te", "4a", 0, 0, 0], ["Se", "4b", 0, 0, 0.5]], "relaxed_in": "r²SCAN+rVV10", "starting_structure": "a calculated one from the Alexandria database"}, "values": {"r²SCAN_gap_without_the_coupling_eV": 1.8, "r²SCAN_gap_with_the_coupling_eV": 1.62, "valence_top_at": "Γ", "conduction_bottom_at": "Γ", "valence_split_off_energy_eV": 0.63, "valence_spin_splitting_meV": 0, "valence_spin_splitting_coefficient_α_eV_Å": "under 0.05", "conduction_spin_splitting_meV": 0, "conduction_spin_splitting_coefficient_α_eV_Å": "under 0.05"}, "measured": ["Measured on ZnSe0.5Te0.5 (alloy, F-43m): band gap 2.12 eV."], "ground_state": {"method": "r²SCAN+rVV10", "program": "dft", "energy_above_hull_meV_per_atom": 14, "magnetic_order": "none"}, "notes_on_the_results": {"notes": ["Without the coupling, the valence edge at Γ has three levels within 64 meV. With it, the second pair of levels there lies 49 meV lower than the first, and the third 660 meV lower. That fits one threefold level which the crystal field has split, with a split-off energy of 633 meV, though the levels' orbitals weren't examined.", "Without the coupling, the conduction edge isn't a threefold level that lies clear of the other bands, so it gets no split-off energy.", "Spins at the valence edge: the band's two branches lie within 1 meV of each other. Near Γ they have no splitting that is linear in k, or one with a coefficient under 0.05 eV Å.", "Spins at the conduction edge: the band's two branches lie within 1 meV of each other. Near Γ they have no splitting that is linear in k, or one with a coefficient under 0.05 eV Å.", "The remaining notes are on the crystal's structure and ground state.", "Learned potentials relaxed some other structures of this formula and put them higher, and DFT didn't calculate them, so one may still be lower."]}, "run_times": {"this_property": ["r²SCAN single point, 2 runs (8 atoms): 10 s (75 k-points) and 11 s (200 k-points) on 4 vCPUs.", "r²SCAN single point with band energies, 2 runs (8 atoms, 75 k-points): 9 s (bands at 13 k-points) and 16 s (bands at 49 k-points) on 4 vCPUs (AMD EPYC).", "r²SCAN+SOC single point with band energies (8 atoms, 75 k-points, with a search for the band edges): 73 s on 16 vCPUs (Intel Xeon).", "Together these used 23 vCPU-minutes."]}}